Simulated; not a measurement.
{"formula": "TlCaFeCl5", "space_group": "C2/c", "property": "effective masses", "method": {"name": "r²SCAN+U+rVV10 without spin–orbit coupling or phonons, as the bare bands' conductivity masses, averaged over each edge's carriers at 300 K", "program": "The DFT code and BoltzTraP2 26.3.1"}, "notes": ["A carrier's mass is the harmonic mean over directions.", "The distance to the next band is the least at one k-point, among the states within 0.1 eV of the edge.", "The moments are held in their order, which a real crystal may have lost at 300 K. Another order, even of nearly the same energy, can halve or double a heavy mass.", "Values are capped at 50 mₑ. A heavier mass is only rough, and the interpolation's noise can make it far too light.", "These masses can depend strongly on the U, and with the same U two codes differed by a quarter in one of our tests. Real carriers in such a crystal may hop as small polarons, which are left out.", "Coordinates of k are in the reciprocal axes of the conventional cell.", "The remaining notes are on the crystal's structure and ground state.", "In our tests on five chlorides and bromides, the gap in r²SCAN with a U was up to 1.5 eV too narrow.", "r²SCAN+U+rVV10 can choose the wrong magnetic order, or give one to a crystal that really has none."], "caution": "Some of these results are doubtful; see the notes after them.", "values": {"electron_mass_mₑ": 37, "electron_masses_by_direction_mₑ": {"at 8° from c": 19, "at 8° from the normal to the bc plane": "over 50", "along b": "over 50"}, "electron_density_of_states_mass_mₑ": 17, "effective_density_of_conduction_states_at_300_K_per_cm3": 1.7e+21, "conduction_bottom_at": "zone-boundary point k = (0, 0, 0.5)", "distance_to_the_next_conduction_band_of_its_spin_eV": 0.3, "hole_mass_mₑ": 13, "hole_masses_by_direction_mₑ": {"along b": 8.6, "along a": 9.5, "normal to the ab plane": "over 50"}, "hole_density_of_states_mass_mₑ": 8.6, "effective_density_of_valence_states_at_300_K_per_cm3": 6.3e+20, "valence_top_at": "zone-boundary point k = (0, 1, 0)", "distance_to_the_next_valence_band_of_its_spin_eV": 0.71}, "structure": {"cell": {"a": 8.68, "b": 11.884, "c": 9.567, "beta": 111.66}, "sites": [["Tl", "4e", 0, 0.3455, 0.25], ["Ca", "4a", 0, 0, 0], ["Fe", "4e", 0, 0.6799, 0.25], ["Cl", "4e", 0, 0.0904, 0.25], ["Cl", "8f", 0.1187, 0.2089, 0.6166], ["Cl", "8f", 0.1783, 0.4288, 0.9464]], "relaxed_in": "r²SCAN+U+rVV10 (U = 2.5 eV on Fe)", "starting_structure": "a calculated one from the Alexandria database"}, "ground_state": {"method": "r²SCAN+U+rVV10", "program": "dft", "energy_above_hull_meV_per_atom": 65, "magnetic_order": "antiferromagnetic", "kind_of_order_is_decided_in_this_method": false}, "notes_on_the_results": {"notes": ["Electrons, whose edge lies at the zone-boundary point k = (0, 0, 0.5): 19.4 mₑ at 8° from c, 64 at 8° from the normal to the bc plane and 76 along b, with a harmonic mean of 37.3. Their density-of-states mass, with all bands and valleys, is 16.8 mₑ. At the edge's own wavevector, the next band of its spin lies 0.34 eV higher. Among the states within 0.1 eV of the edge, that vertical distance falls to about 0.30 eV.", "Holes, whose edge lies at the zone-boundary point k = (0, 1, 0): 8.56 mₑ along b, 9.46 along a and 1000 normal to the ab plane, with a harmonic mean of 13.4. Their density-of-states mass, with all bands and valleys, is 8.61 mₑ. At the edge's own wavevector, the next band of its spin lies 0.85 eV lower. Among the states within 0.1 eV of the edge, that vertical distance falls to about 0.71 eV.", "The remaining notes are on the crystal's structure and ground state.", "The magnetic order is undecided, since the lowest states are too close to rank with confidence.", "The gap depends on the order: in r²SCAN+U+rVV10 and on the same k-points, another state, with a net moment of 4.0 μB per formula unit, has a gap that is 0.08 eV narrower."], "on_the_method": {"known_error": "We have no test on magnets or on bands as narrow as its electrons' and holes', whose masses depend strongly on the functional and the U, and whose real carriers often hop as small polarons."}}, "run_times": {"this_property": ["r²SCAN+U+rVV10 single point with band energies, 5 runs (16 atoms, 100 k-points, spin-polarised): from 30 s (bands at 1 k-point) to 3.7 min (bands at 320 k-points) on 16 vCPUs (Intel Xeon), summing to 8.6 min.", "BoltzTraP2, band interpolation and Boltzmann transport (16 atoms, 8 bands, 75 irreducible k-points): 6 s on 4 vCPUs (AMD EPYC).", "Together these used 2.3 vCPU-hours."]}}